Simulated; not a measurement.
{"formula": "PtS2", "space_group": "P-3m1", "property": "relaxed structure and ground state", "method": {"name": "r²SCAN+rVV10", "program": "dft", "spin_orbit_shift_from": {"band gap": "r²SCAN+rVV10+SOC", "formation energy": "r²SCAN+rVV10+SOC"}, "in_general": "The crystal is relaxed with density functional theory in a plane-wave PAW code, using r²SCAN+rVV10, with spin. That is r²SCAN, a meta-GGA functional, with the nonlocal rVV10 term for dispersion forces. DFT starts from a learned potential's guess (PET-MAD or PET-OMat) where that lies near the starting structure, and from the starting structure too where the guess goes far. A few collinear magnetic orders are tried wherever a moment survives, and the relaxation keeps the starting symmetry unless such an order lowers it. All this is at 0 K, for perfectly ordered crystals, without zero-point energy, spin–orbit coupling or a Hubbard U."}, "structure": {"cell": {"a": 3.552, "c": 5.127}, "sites": [["Pt", "1a", 0, 0, 0], ["S", "2d", "1/3", "2/3", 0.2391]], "relaxed_in": "r²SCAN+rVV10", "starting_structure": "a measured one from the Crystallography Open Database", "before_relaxation": {"space_group": "P-3m1", "cell": {"a": 3.537, "c": 5.019}, "sites": [["Pt", "1a", 0, 0, 0], ["S", "2d", "1/3", "2/3", 0.25]]}}, "values": {"volume_Å3_per_atom": 18.68, "density_g_per_cm3": 7.68, "formation_energy_eV_per_atom": -0.444, "cohesive_energy_eV_per_atom": 4.54, "band_gap_eV": 0.78, "least_direct_gap_eV": 1.03, "formation_energy_with_spin_orbit_eV_per_atom": -0.447, "band_gap_with_spin_orbit_eV": 0.83, "magnetic_order": "none"}, "measured": ["Measured at an unlisted temperature: a = 3.537 Å and c = 5.019 Å (Zeitschrift für Physikalische Chemie, Abteilung B: Chemie der Elementarprozesse, Aufbau der Materie 2, 349, 1929; COD 1541044). Cells that old were often given in kX units, and so may be 0.2% too short. The relaxed volume is 3.0% larger. In the measured cell, the relaxed fractional coordinates put every atom within 0.06 Å of its measured place."], "notes_on_the_results": {"notes": ["Relaxed PtS₂: space group P-3m1, 3 atoms in the primitive cell, 18.68 Å³ per atom, 7.68 g/cm³", "Neighbours: Pt has 6 S at 2.39 Å [PtS₆ octahedron, angles 84 to 96°]. S has 3 Pt at 2.39 Å. The shortest Pt–Pt distance is 3.55 Å.", "The strongest bonds, judged by their lengths, form layers, and the shortest contact between those is S–S at 3.37 Å.", "Formation energy: −0.444 eV per atom, from fcc Pt (space group Fm-3m) and orthorhombic S₈ (space group Fddd).", "Cohesive energy: 4.54 eV per atom, from free atoms. The elements' own are Pt 6.12, S 3.08. The calculated values leave out spin–orbit coupling, which lowers the cohesive energy of this crystal by 0.19 eV per atom, to 4.35. That estimate combines the change in its formation energy with those in the elements' own cohesive energies.", "Magnetism: no moments survive from a start with parallel spins.", "Band gap (r²SCAN+rVV10): 0.78 eV, indirect, from a point near k = (0, 0.17, 0.17) to a point near k = (0, 0.28, 0.29). At their nearest, the two edges' k-points lie 0.29 Å⁻¹ apart. The least direct gap is 1.03 eV, at a point near k = (0, 0.26, 0.28). Here k is in the reciprocal axes of the conventional cell.", "Band gap in r²SCAN+rVV10, with spin–orbit coupling: 0.83 eV, against 0.78 eV without it. With it the least direct gap is 1.08 eV.", "In r²SCAN+rVV10 the coupling lowers the formation energy by 0.003 eV per atom, to −0.447."]}, "run_times": {"this_calculation": ["r²SCAN+rVV10 single point, 3 runs (3 atoms): from 5 s (864 k-points) to 20 s (240 k-points, spin-polarised) on 4 vCPUs (Intel Xeon), summing to 30 s.", "r²SCAN+rVV10 relaxation, 3 runs (3 atoms): from 19 s (864 k-points, 5 steps) to 56 s (240 k-points, 10 steps) on 4 vCPUs (Intel Xeon), summing to 1.8 min.", "r²SCAN+rVV10 single point with band energies, 3 runs (3 atoms, 450 k-points): from 4 s (bands at 31 k-points) to 7 s (bands at 232 k-points) on 4 vCPUs (Intel Xeon), summing to 16 s.", "r²SCAN+rVV10+SOC single point with band energies (3 atoms, 240 k-points, bands at 12 k-points): 18 s on 4 vCPUs (Intel Xeon).", "Together these used 11 vCPU-minutes."]}}